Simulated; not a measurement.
{"formula": "Pd4Cu5As", "space_group": "C2/m", "property": "relaxed structure and formation energy", "method": {"name": "r²SCAN", "program": "dft", "known_error": "On alloys and other crystals with few anions or none in our tests, it missed measured formation enthalpies by 0.05 eV per atom and volumes by 1.5% on average. Its competing phases and elements may have used any of our builds. Put on one zero, their energies agreed within 0.13 meV per atom in nine of ten, but about one magnetic run in fifty ended in another state."}, "notes": ["A learned potential took the relaxation's first steps, and DFT finished it. No distortion of lower symmetry was looked for, except any that an order of spins or orbitals brings, so the crystal may be unstable against one.", "The hull is built from a list of measured and predicted phases of these elements, in the same method. Most of those were relaxed by a learned potential and then loosely by DFT, which in a few left the potential's cell as it was.", "In our tests the cohesive energies of 22 transition metals missed by 0.4 eV per atom on average, and a compound carries its elements' errors in proportion.", "The states at the Fermi level are averaged over about 0.1 eV.", "A label such as Pd1 counts that element's sites, in the structure's order.", "The formation energy is relative to fcc Pd (ferromagnetic in r²SCAN, unlike the real metal; the moments lower that metal by about 10 meV per Pd atom), fcc Cu and black As (not its usual form).", "Our list of phases has no other structure of this formula, so none was compared."], "structure": {"cell": {"a": 11.921, "b": 4.336, "c": 5.268, "beta": 101.73}, "sites": [["Pd", "4i", 0.1926, 0, 0.7889], ["Pd", "4i", 0.3996, 0, 0.5886], ["Cu", "2a", 0, 0, 0], ["Cu", "4i", 0.1983, 0, 0.2803], ["Cu", "4i", 0.3984, 0, 0.0714], ["As", "2c", 0, 0, 0.5]], "relaxed_in": "r²SCAN", "before_relaxation": {"source": "a calculated one from the Alexandria database", "space_group": "C2/m", "cell": {"a": 12.065, "b": 4.384, "c": 5.337, "beta": 101.75}, "sites": [["Pd", "4i", 0.1926, 0, 0.7879], ["Pd", "4i", 0.3994, 0, 0.5869], ["Cu", "2a", 0, 0, 0], ["Cu", "4i", 0.1982, 0, 0.2798], ["Cu", "4i", 0.3988, 0, 0.0707], ["As", "2c", 0, 0, 0.5]]}}, "values": {"formation_energy_eV_per_atom": -0.142, "energy_above_hull_meV_per_atom": 51, "cohesive_energy_eV_per_atom": 4.02, "band_gap_eV": 0.0, "states_at_fermi_level_per_eV_per_atom": 0.33, "unenhanced_sommerfeld_coefficient_mJ_per_K2_per_mol_of_atoms": 0.79, "density_g_per_cm3": 10.2, "volume_Å3_per_atom": 13.33, "magnetic_order": "none", "dimensions_of_bonding": 3, "is_polar": false, "nearest_neighbours_Å": {"Pd–As": 2.48, "Cu–Cu": 2.52, "Pd–Cu": 2.55}, "neighbours": {"Pd1": "1 As at 2.48 Å, 8 Cu at 2.58 to 2.75 Å and 3 Pd (1 at 2.87 and 2 at 3.00 Å)", "Pd2": "6 Cu at 2.55 to 2.72 Å, 2 As at 2.56 Å and 4 Pd (1 at 2.74, 1 at 2.87 and 2 at 3.00 Å)", "Cu1": "6 Cu (2 at 2.52 and 4 at 2.55 Å), 2 As at 2.63 Å and 2 Pd at 2.75 Å", "Cu2": "4 Cu (1 at 2.52, 1 at 2.82 and 2 at 2.93 Å), 7 Pd at 2.58 to 2.69 Å and 1 As at 2.84 Å", "Cu3": "6 Pd at 2.55 to 2.72 Å and 6 Cu at 2.55 to 2.93 Å", "As": "6 Pd (2 at 2.48 and 4 at 2.56 Å) and 4 Cu (2 at 2.63 and 2 at 2.84 Å)"}, "lowest_mixture_of_other_formulas": [{"formula": "PdCu3", "space_group": "P4/mmm", "share_of_atoms": 0.667, "formation_energy_eV_per_atom": -0.102, "structure_is_from": "the Materials Project"}, {"formula": "Pd7As3", "space_group": "R-3", "share_of_atoms": 0.333, "formation_energy_eV_per_atom": -0.376, "structure_is_by_analogy": true}], "energy_above_that_mixture_meV_per_atom": 51}, "notes_on_the_results": {"notes": ["No lower state came from starting with parallel spins."]}, "run_times": {"relaxation_and_ground_state": ["The learned potential PET-MAD, first guess at the structure, which DFT may not use (10 atoms): 13 s on 4 vCPUs (AMD EPYC).", "r²SCAN single point, 2 runs (10 atoms): 16 s (240 k-points, light settings) and 17 s (100 k-points, spin-polarised) on 4 vCPUs (AMD EPYC).", "r²SCAN single point, 3 runs (10 atoms): from 11 s (240 k-points, spin-polarised, light settings) to 16 s (720 k-points) on 16 vCPUs (AMD EPYC), summing to 38 s.", "r²SCAN relaxation, 2 runs (10 atoms): 17 s (315 k-points, 6 steps) and 25 s (720 k-points, 4 steps) on 16 vCPUs (AMD EPYC).", "r²SCAN single point with band energies (10 atoms, 360 k-points, bands at 488 k-points): 25 s on 16 vCPUs (AMD EPYC).", "Together these used 31 vCPU-minutes."]}}